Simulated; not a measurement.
{"formula": "Gd2Mo3O12", "space_group": "Pba2", "property": "band gap and magnetic moments under pressure", "method": {"name": "r²SCAN, from cells of slightly less and more volume with the shape and atoms relaxed, at 0 K", "program": "dft", "known_error": "In our tests of r²SCAN on nine mostly stiff crystals without moments, the gap's dE/d ln V was on average 1.0 eV from the measured one and its dE/dP 7 meV per GPa, though a soft crystal's error per GPa can be many times that, and those tests say nothing of a magnet's slopes."}, "notes": ["The remaining notes are on the crystal's structure and ground state.", "A real form can lie above another if it is made at high pressure or temperature. DFT can also misrank two forms, as r²SCAN puts rutile above anatase, and hcp Co above bcc.", "In a wide-gap oxide of Ti, V, Nb, Ta, Mo or W, the gap in r²SCAN is typically 0 to 15% below the measured edge of absorption, by our tests.", "r²SCAN can choose the wrong magnetic order, or give one to a crystal that really has none."], "caution": "Some of these results are doubtful; see the notes after them.", "values": {"gap_slope_with_pressure_meV_per_GPa": 9.1, "gap_slope_with_log_volume_eV": -0.38, "least_direct_gap_slope_with_log_volume_eV": -0.51, "log_moment_slope_with_log_volume": 0.01, "hydrostatic_bulk_modulus_GPa": 41.6}, "structure": {"cell": {"a": 10.443, "b": 10.404, "c": 10.712}, "sites": [["Gd", "4c", 0.0049, 0.1889, 0], ["Gd", "4c", 0.1886, 0.4924, 0.4744], ["Mo", "4c", 0.0123, 0.2056, 0.3808], ["Mo", "4c", 0.2069, 0.5031, 0.0944], ["Mo", "4c", 0.2426, 0.7419, 0.7376], ["O", "4c", 0.0058, 0.6288, 0.4261], ["O", "4c", 0.0108, 0.1924, 0.2178], ["O", "4c", 0.117, 0.384, 0.0178], ["O", "4c", 0.125, 0.8165, 0.8308], ["O", "4c", 0.1282, 0.9934, 0.0464], ["O", "4c", 0.1121, 0.8859, 0.4461], ["O", "4c", 0.1442, 0.1696, 0.8371], ["O", "4c", 0.1544, 0.6587, 0.057], ["O", "4c", 0.1644, 0.1568, 0.4323], ["O", "4c", 0.1709, 0.623, 0.6439], ["O", "4c", 0.1822, 0.3548, 0.6393], ["O", "4c", 0.1959, 0.4775, 0.2559]], "relaxed_in": "r²SCAN", "starting_structure": "a measured one from the Crystallography Open Database"}, "ground_state": {"method": "r²SCAN", "program": "dft", "energy_above_hull_meV_per_atom": 9, "band_gap_eV": 4.03, "magnetic_order": "antiferromagnetic", "kind_of_order_is_decided_in_this_method": false}, "notes_on_the_results": {"notes": ["With 2% less and more volume (steps of 0.02 in ln V), and the shape and atoms relaxed, in the same magnetic order, the pressure changes by +0.85 and −0.81 GPa, which is a bulk modulus of 41.6 GPa. Each 1% of volume changes a by 0.38%, b by 0.47% and c by 0.14%.", "The r²SCAN gap changes by +5 meV when squeezed and by −10 meV when stretched, so dE/d ln V is −0.38 eV and dE/dP is 9.1 meV per GPa. The two sides differ, so that slope is rough.", "The least direct gap changes by +8 meV when squeezed and by −12 meV when stretched, so its dE/d ln V is −0.51 eV and its dE/dP is 12.3 meV per GPa.", "The integral of the spin density's size, which is 0.83 μB per atom, changes by −0.01% when squeezed and by +0.02% when stretched, so d ln m/d ln V is 0.01.", "A slope of under 1 eV in the volume is within the method's error, so even its sign is unsure.", "The remaining notes are on the crystal's structure and ground state.", "The crystal lies 9 meV per atom above another structure of this formula, a measured one (COD 4002087) in space group C2/c.", "The magnetic order is undecided, since the lowest states are too close to rank with confidence."]}, "run_times": {"this_property": ["r²SCAN relaxation in a fixed cell, 7 runs (68 atoms, 36 k-points, spin-polarised): from 7.7 min (4 steps) to 14 min (6 steps) on 16 vCPUs (AMD EPYC), summing to 72 min.", "r²SCAN single point with band energies, 6 runs (68 atoms, 36 k-points, spin-polarised): from 4.8 min (bands at 56 k-points) to 5.5 min (bands at 57 k-points) on 16 vCPUs (AMD EPYC), summing to 31 min.", "Together these used 28 vCPU-hours."]}}